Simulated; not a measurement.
{"reaction": "IrCp(CO)(NMe3) → IrCp(NMe3) + CO", "what": "Loss of CO from carbonyl(cyclopentadienyl)(trimethylamine)iridium as a neutral molecule, in the gas", "ligands": {"Cp": "cyclopentadienyl", "CO": "carbonyl", "NMe3": "trimethylamine"}, "about": "Each species is calculated as one uncharged molecule in vacuum, in its lowest form found, whatever its form in a real solid, liquid or vapour. Molecules are chosen to fill series, and some have never been made.", "series": ["Loss of CO from MCp(CO)(NMe3) as a neutral molecule, in the gas", "Loss of CO from IrCp(CO)Z (Z neutral) as a neutral molecule, in the gas"], "method": {"program": "The DFT code, in Gaussian basis sets, with all electrons and scalar relativity (X2C).", "structures": "Shapes, conformers and spins were searched with the learned potential OrbMol-v2. The lowest few of each spin were then relaxed in PBE0-D3(BJ), which also gave the harmonic vibrations. That used x2c-TZVPPall on C and H, and the energies' basis on other atoms.", "energies": "Single points on those structures, each with a search for lower electronic states, in x2c-TZVPPall (quadruple zeta from K on) with added diffuse functions, and with no counterpoise correction. Open shells are unrestricted, and so is a singlet where that lowers it. Each species has the spin that is lowest in ωB97M-V, which is the main method. ωB97M(2) is a double hybrid. Its second-order term can fail badly for a partly filled d shell, above all in the first row.", "CCSD(T)": "On restricted Hartree–Fock orbitals, in x2c-TZVPPall, plus MP2's change on going to x2c-QZVPPall with added diffuse functions. Hf to Hg instead have cc-pwCVTZ-PP and cc-pwCVQZ-PP, with core potentials. The valence is correlated, with any shells just under it, and the rest is frozen. It isn't extrapolated to a complete basis.", "thermal_terms": "An ideal gas at 1 bar, of rigid rotors with PBE0-D3(BJ)'s unscaled harmonic vibrations. The entropy of modes under about 100 cm⁻¹ is damped by Grimme's formula. Only one conformer counts, so entropies and free energies of floppy molecules are rough. All the methods share these terms, and the spin–orbit shift.", "charges_and_bond_orders": "Intrinsic charges and spin populations come from the DFT code's own form of intrinsic atomic orbitals, and bond orders are Wiberg–Mayer indices in similar orbitals.", "spin_orbit_coupling": "Its shift is that of self-consistent two-component PBE0, in a triple-zeta basis with spin–orbit core potentials on heavy atoms. A light degenerate radical has its first-order lowering instead, and a free F, Cl or Br atom has its hydride's shift plus that lowering (an atom's from the DFT code's built-in PBE atom)."}, "check_against_measurements": "This reaction counts as unchecked, as the check had too few cases like it. On 25 measured binding enthalpies of neutral ligands (mostly CO on transition metals, and amines and ethers on group 13), ωB97M-V is off by a mean of 13 kJ/mol (12%), and misses the marks that were set beforehand.", "check_of_the_search": "Of 139 random reactions that were searched again, with 2.5 times the effort and other random starts, 0 of 263 species and 2 of 32 saddles came out over 4 kJ/mol lower. The largest fall in a barrier was 41 kJ/mol (13%). The reaction enthalpies moved by a mean of 0.1 kJ/mol (0.04%). That leaves out 1 whose repeat hadn't ended.", "doubts": ["Some of these results are doubtful; see the notes after them."], "products_less_reactants": {"enthalpy_at_298_K_kJ_per_mol": {"ωB97M-V": 262.6, "PBE0-D3(BJ)": 292.9, "r²SCAN-D4": 301.3, "ωB97M(2)": 290.5, "CCSD(T)": 276.6}, "agreement": "The 5 values agree on its sign. They span 39 kJ/mol, or 15% of ωB97M-V's.", "its_parts_kJ_per_mol": {"ωB97M-V electronic energy": 279.3, "spin–orbit shift": -7.2, "PBE0-D3(BJ) zero-point energy": -13.7, "heating to 298 K": 4.2}, "PBE0-D3(BJ)_entropy_at_298_K_J_per_mol_K": 175, "ωB97M-V_Gibbs_energy_at_1_bar_kJ_per_mol": {"298 K": 210, "500 K": 175, "700 K": 139}, "D3(BJ)_dispersion's_part_of_PBE0's_value_kJ_per_mol": 13.5}, "the_broken_bond_in_PBE0-D3(BJ)": {"ligand": "CO", "distances_Å": {"Ir–C": 1.802}, "bond_order": 1.37, "relaxed_force_constant_N_per_m": 501, "ligand's_intrinsic_charge_e": -0.28, "ligand's_Bader_charge_e": -0.34, "electronic_energy_to_part_the_unrelaxed_fragments_kJ_per_mol": 336, "their_relaxation_afterwards_kJ_per_mol": {"the rest": -17, "the ligand": -9}}, "ceilings_on_the_rate": {"method": "A rough ceiling, as no path was searched: the equilibrium constant, times the rate at which the two products would rejoin if every collision of hard spheres 5 Å across did so, and at most kT/h. A barrier to rejoining, a change of spin or the need to line up makes the real rate lower, perhaps by powers of ten. It's the forward rate alone, in the high-pressure limit, so a small molecule at a reactor's pressure can be far slower, and a surface far faster. The rates aren't checked against measurements, and an error of 10 kJ/mol changes one 8-fold at 300 °C. The methods share their entropies, whose error can be tenfold too, and isn't in the spread.", "200 °C": {"log10_of_the_rate_per_s": {"ωB97M-V": -9.9, "PBE0-D3(BJ)": -13.3, "r²SCAN-D4": -14.2, "ωB97M(2)": -13.0, "CCSD(T)": -11.5}, "spread_across_methods_in_powers_of_ten": 4.3, "in_ωB97M-V": {"set_by": "the products' parting", "ΔH_kJ_per_mol": 262, "log10_of_the_prefactor_of_exp(−ΔH/RT)_per_s": 19.0}}, "300 °C": {"log10_of_the_rate_per_s": {"ωB97M-V": -4.9, "PBE0-D3(BJ)": -7.7, "r²SCAN-D4": -8.4, "ωB97M(2)": -7.4, "CCSD(T)": -6.2}, "spread_across_methods_in_powers_of_ten": 3.5, "in_ωB97M-V": {"set_by": "the products' parting", "ΔH_kJ_per_mol": 262, "log10_of_the_prefactor_of_exp(−ΔH/RT)_per_s": 18.9}}, "400 °C": {"log10_of_the_rate_per_s": {"ωB97M-V": -1.4, "PBE0-D3(BJ)": -3.7, "r²SCAN-D4": -4.4, "ωB97M(2)": -3.5, "CCSD(T)": -2.5}, "spread_across_methods_in_powers_of_ten": 3.0, "in_ωB97M-V": {"set_by": "the products' parting", "ΔH_kJ_per_mol": 261, "log10_of_the_prefactor_of_exp(−ΔH/RT)_per_s": 18.9}}}, "species": [{"species": "IrCp(CO)(NMe3)", "name": "carbonyl(cyclopentadienyl)(trimethylamine)iridium", "formula": "C9H14IrNO", "spin": "singlet", "spins_tried": ["singlet", "triplet"], "starts_relaxed": {"by the learned potential": 38, "by DFT, until clearly higher": 4}, "in_PBE0-D3(BJ)": {"bonds_to_the_centre": [{"ligand": "Cp", "count": 1, "binds": "by 5 of its 5 possible donor atoms", "distances_Å": {"Ir–C": [2.164, 2.248, 2.282, 2.307, 2.309]}, "sum_of_those_bonds'_orders": 1.26, "ligand's_intrinsic_charge_e": -0.49}, {"ligand": "CO", "count": 1, "distances_Å": {"Ir–C": 1.802}, "bond_order": 1.37, "relaxed_force_constant_N_per_m": 501, "ligand's_intrinsic_charge_e": -0.28}, {"ligand": "NMe3", "count": 1, "distances_Å": {"Ir–N": 2.157}, "bond_order": 0.39, "relaxed_force_constant_N_per_m": 163, "ligand's_intrinsic_charge_e": 0.26}], "angles_degrees": {"C–Ir–Cp": [139], "C–Ir–N": [89], "Cp–Ir–N": [132]}, "centre's_charge_e": {"intrinsic": 0.51, "Bader": 0.47}, "dipole_moment_D": 4.62, "highest_filled_level_eV": -4.58, "orbital_gap_eV": 4.2, "zero_point_energy_kJ_per_mol": 569.1, "entropy_at_298_K_J_per_mol_K": 475, "strongest_harmonic_infrared_bands_[cm⁻¹,km/mol]": [[800, 60], [1494, 43], [2010, 995], [3009, 118], [3024, 104]], "atoms_Å": "Ir 0.000 0.000 0.000; C -0.545 0.811 2.062; C 0.822 1.077 1.869; C 0.971 1.957 0.740; C -0.310 2.215 0.218; C -1.253 1.457 0.994; H -0.978 0.209 2.844; H 1.625 0.715 2.492; H 1.898 2.372 0.378; H -0.544 2.853 -0.618; H -2.324 1.469 0.867; C -1.118 -0.959 -1.038; O -1.819 -1.591 -1.718; C 2.866 -0.874 0.013; N 1.611 -1.287 -0.632; C 1.356 -2.690 -0.263; C 1.810 -1.216 -2.090; H 3.084 0.158 -0.251; H 2.759 -0.954 1.092; H 3.689 -1.517 -0.319; H 1.208 -2.755 0.812; H 0.454 -3.038 -0.760; H 2.205 -3.318 -0.564; H 0.908 -1.550 -2.596; H 2.007 -0.185 -2.373; H 2.653 -1.855 -2.384"}}, {"species": "IrCp(NMe3)", "name": "(cyclopentadienyl)(trimethylamine)iridium", "formula": "C8H14IrN", "spin": "triplet", "⟨S²⟩_in_ωB97M-V": 2.007, "spins_tried": ["singlet", "triplet"], "starts_relaxed": {"by the learned potential": 98, "by DFT, until clearly higher": 3}, "in_PBE0-D3(BJ)": {"bonds_to_the_centre": [{"ligand": "Cp", "count": 1, "binds": "by 5 of its 5 possible donor atoms", "distances_Å": {"Ir–C": [2.151, 2.184, 2.219, 2.272, 2.286]}, "sum_of_those_bonds'_orders": 1.81, "ligand's_intrinsic_charge_e": -0.49}, {"ligand": "NMe3", "count": 1, "distances_Å": {"Ir–N": 2.128}, "bond_order": 0.4, "relaxed_force_constant_N_per_m": 170, "ligand's_intrinsic_charge_e": 0.21}], "angles_degrees": {"Cp–Ir–N": [145]}, "centre's_charge_e": {"intrinsic": 0.29, "Bader": 0.19}, "centre's_intrinsic_spin_population": 1.47, "dipole_moment_D": 4.11, "highest_filled_level_eV": -4.11, "orbital_gap_eV": 3.26, "zero_point_energy_kJ_per_mol": 542.0, "entropy_at_298_K_J_per_mol_K": 453, "strongest_harmonic_infrared_bands_[cm⁻¹,km/mol]": [[783, 41], [1487, 42], [2994, 113], [3005, 158], [3130, 37]], "atoms_Å": "Ir 0.000 0.000 0.000; C -1.064 -0.516 1.836; C 0.198 -0.012 2.263; C 0.299 1.340 1.827; C -0.896 1.680 1.138; C -1.748 0.529 1.137; H -1.452 -1.502 2.033; H 0.939 -0.557 2.826; H 1.140 1.996 1.990; H -1.130 2.642 0.711; H -2.750 0.479 0.742; C 1.632 0.488 -2.434; N 1.738 -0.295 -1.192; C 1.868 -1.718 -1.547; C 2.947 0.123 -0.472; H 0.738 0.186 -2.974; H 2.518 0.322 -3.063; H 1.552 1.544 -2.186; H 2.749 -1.870 -2.185; H 1.966 -2.306 -0.638; H 0.973 -2.039 -2.077; H 2.864 1.177 -0.220; H 3.029 -0.453 0.447; H 3.839 -0.041 -1.093"}}, {"species": "CO", "name": "carbon monoxide", "formula": "CO", "smiles": "[C-]#[O+]", "spin": "singlet"}], "notes_on_the_results": {"doubts": ["In PBE0-D3(BJ), IrCp(NMe3) has a rearranged form, with 1 C–H bond broken, that is about 161 kJ/mol lower. The values are for the intact form."]}, "run_times": ["search over shapes, conformers and spins, with the learned potential OrbMol-v2, 3 runs (2 to 26 atoms): 11 to 332 s each on 4 vCPUs (AMD EPYC, Intel Xeon).", "PBE0-D3(BJ) relaxations and vibrations, in the DFT code, 2 runs (24 to 26 atoms): 663 to 706 s each on 16 vCPUs (AMD EPYC).", "single points in four functionals, with PBE0's charges and bond orders, in the DFT code, 2 runs (24 to 26 atoms): 141 to 297 s each on 16 vCPUs (AMD EPYC).", "PBE0-D3(BJ) relaxations and vibrations, in the DFT code (2 atoms): 6 s on 4 vCPUs (AMD EPYC).", "single points in four functionals, with PBE0's charges and bond orders, in the DFT code (2 atoms): 9 s on 4 vCPUs (AMD EPYC).", "PBE0 single points without and with spin–orbit coupling, in the DFT code, 2 runs (24 to 26 atoms): 21 to 143 s each on 8 vCPUs (AMD EPYC).", "CCSD(T) in a triple-zeta basis, and MP2 in a quadruple-zeta one, in the DFT code, 2 runs (24 to 26 atoms): 58 to 182 s each on one H200.", "PBE0 single points without and with spin–orbit coupling, in the DFT code (2 atoms): 3 s on 4 vCPUs (AMD EPYC).", "CCSD(T) in a triple-zeta basis, and MP2 in a quadruple-zeta one, in the DFT code (2 atoms): 3 s on 4 vCPUs (AMD EPYC).", "PBE0-D3(BJ) single points of the two unrelaxed fragments, in the DFT code (24 atoms): 23 s on 8 vCPUs (AMD EPYC)."]}